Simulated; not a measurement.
{"formula": "SrPb2As2", "space_group": "R-3m", "property": "electric field gradients and quadrupole couplings", "method": {"name": "r²SCAN+rVV10", "program": "dft", "known_error": "In our tests on 74 crystals, 83 quadrupole couplings of various elements lay typically 10% from the measured ones, and within 25% four times in five, though small ones can be far off."}, "notes": ["The gradients are for atoms at rest. Vzz is the tensor's principal value of largest size. A coupling is the size of eQVzz/h, for the isotope's tabulated quadrupole moment Q (Stone, IAEA, INDC(NDS)-0833, 2021).", "Spin–orbit coupling is left out, which can move the gradients at and beside Pb. In our tests it moved some heavy elements' by next to nothing, and Bi's in Bi₂Se₃ by over half.", "We haven't compared a gradient at Pb with measurement, so the known error doesn't cover it.", "The remaining notes are on the crystal's structure and ground state.", "The ground state's two gaps alone don't show whether spin–orbit coupling has inverted the bands."], "caution": "Some of these results are doubtful; see the notes after them.", "values": {"sites": {"Sr": {"Vzz_1e21_V_per_m2": 0.18, "asymmetry": 0.0, "isotope": "87Sr", "quadrupole_coupling_size_MHz": 1.31, "highest_NQR_line_MHz": 0.218}, "Pb": {"Vzz_1e21_V_per_m2": -10.8, "asymmetry": 0.0}, "As": {"Vzz_1e21_V_per_m2": -5.36, "asymmetry": 0.0, "Vzz_axis": "along c", "isotope": "75As", "quadrupole_coupling_size_MHz": 40.3, "highest_NQR_line_MHz": 20.1}}}, "structure": {"cell": {"a": 4.295, "c": 28.141}, "sites": [["Sr", "3a", 0, 0, 0], ["Pb", "6c", 0, 0, 0.2143], ["As", "6c", 0, 0, 0.4016]], "relaxed_in": "r²SCAN+rVV10", "starting_structure": "a calculated one from the Alexandria database"}, "ground_state": {"method": "r²SCAN+rVV10", "program": "dft", "energy_above_hull_meV_per_atom": 0, "magnetic_order": "none"}, "notes_on_the_results": {"notes": ["By Löwdin's projections, As's p orbital along the axis of Vzz holds 1.33 electrons, and the two across it 1.23 each on average. These counts move charge from anions to cations, so they compare only between sites with like neighbours, and to about 0.03 electron. In our tests an imbalance of under 0.2 electron followed the gradient poorly.", "At Sr and Pb, a coarser mesh of k-points may change the gradient by up to a quarter, or by 0.04 × 10²¹ V/m² where it is small.", "The remaining notes are on the crystal's structure and ground state.", "The ground state's bands, in r²SCAN+rVV10, touch or overlap only slightly, and that functional can close a real gap."]}, "run_times": {"this_property": ["r²SCAN+rVV10 single point with electric field gradients (5 atoms, 3,200 k-points): 15 s on 16 vCPUs (Intel Xeon).", "r²SCAN+rVV10 single point with electric field gradients (5 atoms, 1,350 k-points): 25 s on 4 vCPUs (Intel Xeon).", "r²SCAN+rVV10 single point (5 atoms, 722 k-points): 22 s on 4 vCPUs (Intel Xeon).", "Together these used 7.1 vCPU-minutes."]}}